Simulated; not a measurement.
{"formula": "NiPdPt2O6", "space_group": "Cmmm", "property": "dielectric response", "method": {"name": "r²SCAN+U (U = 2.4 eV on Ni) finite displacements for the vibrations and the Born charges, by forces and Berry phases, and HSE06 perturbation theory for the electronic permittivity, at 0 K, in its magnetic order", "program": "dft", "known_error": "In our tests of this method on magnetic insulators in which HSE06 gave a value, most of them with a U, the electronic permittivity was typically 5% from the measured one (12 crystals, whose mean errors reached 10%), and the static one typically 7% (15, many measured at room temperature, whose mean errors reached 21%)."}, "notes": ["Perturbation theory here doesn't take r²SCAN with spin, so the electronic permittivity is HSE06's, on the same structure.", "The indices and the reflectance, at normal incidence, hold well below the gap and above the vibrations, and the polarisability is by Clausius and Mossotti's relation. A single permittivity is a mean over directions, and the single index and the reflectance follow from the mean electronic permittivity. The principal indices are listed lowest first, and the birefringence is their spread.", "Tensors have x along a and y in the plane of a and b, and a Born tensor is that of the atom at its site's listed position, with a row for each direction of the field. An element's sites are numbered in the structure's order.", "The listed frequencies are harmonic, at Γ and transverse, with each degenerate set given once. Stability away from Γ wasn't calculated.", "The values leave out spin–orbit coupling.", "The remaining notes are on the crystal's structure and ground state.", "In our tests on oxides of divalent Mn or Ni, the gap in r²SCAN with a U was mostly too narrow, by up to 1.8 eV.", "r²SCAN+U can choose the wrong magnetic order, or give one to a crystal that really has none."], "caution": "Some of these results are doubtful; see the notes after them.", "values": {"static_permittivity": 10.8, "electronic_permittivity": 7.31, "ionic_permittivity": 3.45, "refractive_index": 2.7, "principal_refractive_indices": [2.63, 2.693, 2.786], "birefringence": 0.156, "reflectance_below_the_gap": 0.212, "electronic_polarisability_Å3_per_formula_unit": 17.9, "static_permittivity_tensor": [[9.26, 0, 0], [0, 11.5, 0], [0, 0, 11.5]], "electronic_permittivity_tensor": [[7.25, 0, 0], [0, 6.92, 0], [0, 0, 7.76]], "born_charges_e": [{"site": "Ni", "mean": 2.29, "tensor": [[1.54, 0, 0], [0, 3.3, 0], [0, 0, 2.02]]}, {"site": "Pd", "mean": 0.98, "tensor": [[1.92, 0, 0], [0, 1.75, 0], [0, 0, -0.72]]}, {"site": "Pt", "mean": 2.74, "tensor": [[1.95, 1.47, 0], [1.18, 1.5, 0], [0, 0, 4.78]]}, {"site": "O1", "mean": -1.55, "tensor": [[-2.56, 0, 0], [0, -1.33, 0], [0, 0, -0.75]]}, {"site": "O2", "mean": -1.42, "tensor": [[-0.56, 0.58, 0], [0.45, -1.35, 0], [0, 0, -2.34]]}], "infrared_active_frequencies_cm-1": [132, 149, 151, 170, 184, 205, 240, 278, 426, 436, 521, 529, 611, 629, 713, 743], "permittivity_that_each_adds": [0.98, 0.5, 0.22, 0.06, 0.01, 0.17, 0.01, 0.08, 0.11, 0.01, 0.07, 0.14, 0.33, 0.57, 0.14, 0.03], "other_optical_frequencies_cm-1": [128, 244, 324, 375, 483, 566, 578, 605, 617, 698, 734], "highest_polar_longitudinal_frequency_cm-1": 750}, "structure": {"cell": {"a": 7.124, "b": 9.904, "c": 3.144}, "sites": [["Ni", "2a", 0, 0, 0], ["Pd", "2b", 0.5, 0, 0], ["Pt", "4f", 0.25, 0.25, 0.5], ["O", "4j", 0, 0.1471, 0.5], ["O", "8p", 0.2101, 0.3723, 0]], "relaxed_in": "r²SCAN+U (U = 2.4 eV on Ni)", "starting_structure": "a calculated one, made by putting other elements into a structure from the Materials Project or the Crystallography Open Database and relaxing it with the learned potential PET-OMat"}, "ground_state": {"method": "r²SCAN+U", "program": "dft", "energy_above_hull_meV_per_atom": 0, "magnetic_order": "antiferromagnetic"}, "notes_on_the_results": {"notes": ["Of the 3.45 that the ions add to the mean permittivity, 0.98 comes from the vibration at 132 cm⁻¹ (kinetic energy 45% Ni, 37% Pt and 14% Pd), 0.57 from that at 629 cm⁻¹ (89% O) and 0.50 from that at 149 cm⁻¹ (65% Ni and 32% Pd). The polar vibrations' mean frequency, weighted by what each adds and taken over inverse squares, is 185 cm⁻¹.", "The lowest optical vibration's kinetic energy is 90% Pt, and the highest one's 90% O.", "Where the gap without exact exchange is narrow or closed, as it is here, HSE06's electronic permittivity can be far off.", "The structure's symmetry forbids piezoelectricity.", "For comparison, the crystal was relaxed again and calculated wholly in PBEsol, with a U of 6.2 eV on Ni. Its volume there is 0.9% smaller. Its gap on the k-mesh is then 0.88 eV. That gives a mean electronic permittivity of 10.55 and a static one of 13.6, with the lowest vibration at 128 cm⁻¹. That relaxation, and any run in PBEsol with phonons or Berry phases, count in this record's times, but not in its values."]}, "run_times": {"this_property": ["r²SCAN+U finite-difference Γ-point phonons with their ground state (20 atoms, 5×5×5 k-mesh, spin-polarised): 8.8 min on 16 vCPUs (AMD EPYC).", "r²SCAN+U single point with Berry-phase polarisation, 14 runs (20 atoms, 6×6×6 k-mesh, spin-polarised): 19 to 96 s each on 16 vCPUs (AMD EPYC), summing to 13 min.", "HSE06 single point (20 atoms, 45 k-points, spin-polarised): 55 s on 16 vCPUs (AMD EPYC).", "HSE06 DFPT permittivity and Born charges with their ground state (20 atoms, 45 k-points, further k-points of its own for the field's response, spin-polarised): 5.3 min on 32 vCPUs (AMD EPYC).", "PBEsol+U single point, 2 runs (20 atoms, spin-polarised): 16 s (48 k-points) and 37 s (192 k-points) on 4 vCPUs (AMD EPYC).", "PBEsol+U single point (20 atoms, 6×6×6 k-mesh, spin-polarised): 15 s on 16 vCPUs (AMD EPYC).", "PBEsol+U relaxation (20 atoms, 75 k-points, spin-polarised, 5 steps): 12 s on 16 vCPUs (AMD EPYC).", "PBEsol+U single point with band energies, 2 runs (20 atoms, 192 k-points, spin-polarised): 17 s (bands at 18 k-points) and 21 s (bands at 102 k-points) on 16 vCPUs (AMD EPYC).", "PBEsol+U DFPT Γ-point phonons, permittivity and Born charges with their ground state (20 atoms, 5×5×5 k-mesh, 6×6×6 k-mesh for the field's response in a reduced basis, spin-polarised): 52 min on 16 vCPUs (AMD EPYC).", "Together these used 23 vCPU-hours."]}}